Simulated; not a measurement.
{"material": "amorphous Hf₀.₈Be₀.₂O₁.₈ on 4H-SiC", "family": "amorphous insulators on GaN and silicon carbide", "design": {"channel": "4H-SiC", "host": "Hf", "guest": "Be", "share": 0.2, "nitrogen": 0}, "what": "one periodic stack of amorphous Hf₀.₈Be₀.₂O₁.₈ and 4H-SiC(0001), with two interfaces", "formula": "Be7Hf28C120H24O75Si120", "method": "Quenched from the melt with the learned potential PET-MAD, and partly relaxed in r²SCAN with the channel's inner planes held. The barriers use this stack's line-up, HSE06 edges for the channel, and dielectric-dependent PBE0 edges for the vibrating glass. The channel is two mirrored halves, whose backs are capped with hydrogen and face each other across a gap.", "check_against_measurements": {"summary": "Barriers for holes were compared with 18 photoemission values from three groups, mostly of simple oxides on GaN. A change of insulator within one group's values was 0.63 eV off, against 1.03 eV for predicting no change, but among the metal oxides alone it was hardly better than predicting no change. Barriers for electrons failed the same check (1.6 eV off, no better than no change), and oxynitrides, the interface's own dipole and the other properties are unchecked.", "properties": {"barrier for holes": {"bar": "missed, with an error in a change of 0.63 eV, where 0.5 was allowed and predicting no change gives 1.03", "least_change_taken_as_resolved": "0.65 eV"}}, "failed": {"barrier for electrons": "an error in a change of 1.63 eV, against a bar of 0.50 and 1.60 for predicting no change"}}, "caveats": ["The hybrid's gaps of these glasses can miss those of real films by about 2 eV either way. Silica's is 9.9 eV against a measured 8.9 (Afanas'ev and Stesmans, 2000), and MgO's barriers on GaN are 2.3 eV for holes and 0.1 for electrons, against a measured 1.2 and 2.8 (Supardan and colleagues, 2019)."], "caution": "Some of these results are doubtful; see the notes after them.", "against_photoemission": "This very pair wasn't compared. In the check's HfO₂ on 4H-SiC, the insulator's conduction edge over the channel's valence edge is 0.23 eV above one group's measured value, and the barrier for holes is 0.57 eV above one group's measured value. This design may miss by another amount.", "quench_ps": 13.8, "barriers_ev": {"electrons": 0.737, "holes": 2.387}, "r2scan_gap_at_one_k_point_ev": 3.079, "largest_force_left_ev_angstrom": 0.047, "structure_from_learned_potential": {"lattice_angstrom": [[9.228, 5.328, 0.0], [-9.228, 5.328, 0.0], [0.0, 0.0, 43.034]], "sites_fractional": [["Si", 0.9951, 0.5035, 0.639], ["Si", 0.1676, 0.8363, 0.6384], ["Si", 0.0023, 0.0053, 0.6378], ["Si", 0.1688, 0.3335, 0.6391], ["Si", 0.3301, 0.6642, 0.6379], ["Si", 0.3336, 0.1693, 0.6344], ["Si", 0.4997, 0.5037, 0.6343], ["Si", 0.6653, 0.837, 0.6343], ["Si", 0.4983, 0.0001, 0.6381], ["Si", 0.6616, 0.3381, 0.6368], ["Si", 0.8294, 0.6711, 0.6367], ["Si", 0.8304, 0.1705, 0.6394], ["C", 0.1642, 0.6674, 0.6237], ["C", 0.333, 0.0009, 0.6223], ["C", 0.1661, 0.1694, 0.6219], ["C", 0.3305, 0.4996, 0.6221], ["C", 0.4955, 0.8335, 0.6223], ["C", 0.499, 0.3365, 0.6205], ["C", 0.6656, 0.6696, 0.6208], ["C", 0.8352, 0.0063, 0.6229], ["C", 0.6645, 0.1698, 0.6238], ["C", 0.8303, 0.503, 0.6226], ["C", 0.9997, 0.8361, 0.6236], ["C", 0.0008, 0.3364, 0.6253], ["Si", 0.166, 0.6666, 0.5792], ["Si", 0.3332, 0.9996, 0.5784], ["Si", 0.1662, 0.1674, 0.5782], ["Si", 0.3321, 0.4995, 0.5783], ["Si", 0.4985, 0.8332, 0.5784], ["Si", 0.5002, 0.3338, 0.5775], ["Si", 0.6667, 0.6669, 0.5776], ["Si", 0.8343, 0.002, 0.5787], ["Si", 0.6662, 0.1671, 0.5791], ["Si", 0.8329, 0.5005, 0.5786], ["Si", 0.0001, 0.8338, 0.5789], ["Si", 0.0003, 0.3339, 0.5797], ["C", 0.1667, 0.5, 0.5638], ["C", 0.3333, 0.8333, 0.5638], ["C", 0.1667, 1.0, 0.5638], ["C", 0.3333, 0.3333, 0.5638], ["C", 0.5, 0.6667, 0.5638], ["C", 0.5, 0.1667, 0.5638], ["C", 0.6667, 0.5, 0.5638], ["C", 0.8333, 0.8333, 0.5638], ["C", 0.6667, 1.0, 0.5638], ["C", 0.8333, 0.3333, 0.5638], ["C", 0.0, 0.6667, 0.5638], ["C", 0.0, 0.1667, 0.5638], ["Si", 0.1667, 0.5, 0.5198], ["Si", 0.3333, 0.8333, 0.5198], ["Si", 0.1667, 1.0, 0.5198], ["Si", 0.3333, 0.3333, 0.5198], ["Si", 0.5, 0.6667, 0.5198], ["Si", 0.5, 0.1667, 0.5198], ["Si", 0.6667, 0.5, 0.5198], ["Si", 0.8333, 0.8333, 0.5198], ["Si", 0.6667, 1.0, 0.5198], ["Si", 0.8333, 0.3333, 0.5198], ["Si", 0.0, 0.6667, 0.5198], ["Si", 0.0, 0.1667, 0.5198], ["C", 0.1667, 0.6667, 0.5051], ["C", 0.3333, 0.0, 0.5051], ["C", 0.1667, 0.1667, 0.5051], ["C", 0.3333, 0.5, 0.5051], ["C", 0.5, 0.8333, 0.5051], ["C", 0.5, 0.3333, 0.5051], ["C", 0.6667, 0.6667, 0.5051], ["C", 0.8333, 0.0, 0.5051], ["C", 0.6667, 0.1667, 0.5051], ["C", 0.8333, 0.5, 0.5051], ["C", 0.0, 0.8333, 0.5051], ["C", 0.0, 0.3333, 0.5051], ["Si", 0.1667, 0.6667, 0.4613], ["Si", 0.3333, 0.0, 0.4613], ["Si", 0.1667, 0.1667, 0.4613], ["Si", 0.3333, 0.5, 0.4613], ["Si", 0.5, 0.8333, 0.4613], ["Si", 0.5, 0.3333, 0.4613], ["Si", 0.6667, 0.6667, 0.4613], ["Si", 0.8333, 0.0, 0.4613], ["Si", 0.6667, 0.1667, 0.4613], ["Si", 0.8333, 0.5, 0.4613], ["Si", 0.0, 0.8333, 0.4613], ["Si", 0.0, 0.3333, 0.4613], ["C", 1.0, 0.5, 0.4468], ["C", 0.1667, 0.8333, 0.4468], ["C", 0.0, 0.0, 0.4468], ["C", 0.1667, 0.3333, 0.4468], ["C", 0.3333, 0.6667, 0.4468], ["C", 0.3333, 0.1667, 0.4468], ["C", 0.5, 0.5, 0.4468], ["C", 0.6667, 0.8333, 0.4468], ["C", 0.5, 1.0, 0.4468], ["C", 0.6667, 0.3333, 0.4468], ["C", 0.8333, 0.6667, 0.4468], ["C", 0.8333, 0.1667, 0.4468], ["Si", 1.0, 0.5, 0.4028], ["Si", 0.1667, 0.8333, 0.4028], ["Si", 0.0, 0.0, 0.4028], ["Si", 0.1667, 0.3333, 0.4028], ["Si", 0.3333, 0.6667, 0.4028], ["Si", 0.3333, 0.1667, 0.4028], ["Si", 0.5, 0.5, 0.4028], ["Si", 0.6667, 0.8333, 0.4028], ["Si", 0.5, 1.0, 0.4028], ["Si", 0.6667, 0.3333, 0.4028], ["Si", 0.8333, 0.6667, 0.4028], ["Si", 0.8333, 0.1667, 0.4028], ["C", 0.1667, 0.6667, 0.3881], ["C", 0.3333, 0.0, 0.3881], ["C", 0.1667, 0.1667, 0.3881], ["C", 0.3333, 0.5, 0.3881], ["C", 0.5, 0.8333, 0.3881], ["C", 0.5, 0.3333, 0.3881], ["C", 0.6667, 0.6667, 0.3881], ["C", 0.8333, 0.0, 0.3881], ["C", 0.6667, 0.1667, 0.3881], ["C", 0.8333, 0.5, 0.3881], ["C", 0.0, 0.8333, 0.3881], ["C", 0.0, 0.3333, 0.3881], ["H", 0.1667, 0.6667, 0.3632], ["H", 0.3333, 0.0, 0.3632], ["H", 0.1667, 0.1667, 0.3632], ["H", 0.3333, 0.5, 0.3632], ["H", 0.5, 0.8333, 0.3632], ["H", 0.5, 0.3333, 0.3632], ["H", 0.6667, 0.6667, 0.3632], ["H", 0.8333, 0.0, 0.3632], ["H", 0.6667, 0.1667, 0.3632], ["H", 0.8333, 0.5, 0.3632], ["H", 0.0, 0.8333, 0.3632], ["H", 0.0, 0.3333, 0.3632], ["Si", 1.0, 0.5031, 0.9993], ["Si", 0.1685, 0.835, 0.999], ["Si", 0.9992, 0.0022, 0.0015], ["Si", 0.1692, 0.3372, 0.0002], ["Si", 0.3338, 0.6692, 0.9998], ["Si", 0.3328, 0.1646, 0.9998], ["Si", 0.5021, 0.5054, 0.9985], ["Si", 0.6659, 0.833, 0.0006], ["Si", 0.4985, 0.002, 0.9988], ["Si", 0.6678, 0.3362, 0.0006], ["Si", 0.8308, 0.6665, 0.9989], ["Si", 0.8304, 0.1671, 0.0001], ["C", 0.1665, 0.6683, 0.0142], ["C", 0.3336, 0.0004, 0.0146], ["C", 0.1675, 0.1688, 0.0146], ["C", 0.335, 0.5025, 0.0144], ["C", 0.5001, 0.8365, 0.0139], ["C", 0.4988, 0.3355, 0.0132], ["C", 0.6663, 0.6673, 0.0149], ["C", 0.8324, 0.0016, 0.0151], ["C", 0.6649, 0.1671, 0.0147], ["C", 0.8341, 0.5025, 0.0145], ["C", 0.9998, 0.8339, 0.0134], ["C", 0.9997, 0.3346, 0.0134], ["Si", 0.1666, 0.667, 0.0582], ["Si", 0.3336, 0.9999, 0.0584], ["Si", 0.1671, 0.1672, 0.0586], ["Si", 0.334, 0.5005, 0.0583], ["Si", 0.4999, 0.8341, 0.0581], ["Si", 0.4996, 0.334, 0.0579], ["Si", 0.6664, 0.6664, 0.0584], ["Si", 0.833, 0.0003, 0.0587], ["Si", 0.6661, 0.1663, 0.0584], ["Si", 0.8336, 0.5007, 0.0583], ["Si", 1.0, 0.8331, 0.058], ["Si", 0.9999, 0.3337, 0.0581], ["C", 0.1667, 0.5, 0.073], ["C", 0.3333, 0.8333, 0.073], ["C", 0.1667, 1.0, 0.073], ["C", 0.3333, 0.3333, 0.073], ["C", 0.5, 0.6667, 0.073], ["C", 0.5, 0.1667, 0.073], ["C", 0.6667, 0.5, 0.073], ["C", 0.8333, 0.8333, 0.073], ["C", 0.6667, 1.0, 0.073], ["C", 0.8333, 0.3333, 0.073], ["C", 0.0, 0.6667, 0.073], ["C", 0.0, 0.1667, 0.073], ["Si", 0.1667, 0.5, 0.117], ["Si", 0.3333, 0.8333, 0.117], ["Si", 0.1667, 1.0, 0.117], ["Si", 0.3333, 0.3333, 0.117], ["Si", 0.5, 0.6667, 0.117], ["Si", 0.5, 0.1667, 0.117], ["Si", 0.6667, 0.5, 0.117], ["Si", 0.8333, 0.8333, 0.117], ["Si", 0.6667, 1.0, 0.117], ["Si", 0.8333, 0.3333, 0.117], ["Si", 0.0, 0.6667, 0.117], ["Si", 0.0, 0.1667, 0.117], ["C", 0.1667, 0.6667, 0.1317], ["C", 0.3333, 0.0, 0.1317], ["C", 0.1667, 0.1667, 0.1317], ["C", 0.3333, 0.5, 0.1317], ["C", 0.5, 0.8333, 0.1317], ["C", 0.5, 0.3333, 0.1317], ["C", 0.6667, 0.6667, 0.1317], ["C", 0.8333, 0.0, 0.1317], ["C", 0.6667, 0.1667, 0.1317], ["C", 0.8333, 0.5, 0.1317], ["C", 0.0, 0.8333, 0.1317], ["C", 0.0, 0.3333, 0.1317], ["Si", 0.1667, 0.6667, 0.1755], ["Si", 0.3333, 0.0, 0.1755], ["Si", 0.1667, 0.1667, 0.1755], ["Si", 0.3333, 0.5, 0.1755], ["Si", 0.5, 0.8333, 0.1755], ["Si", 0.5, 0.3333, 0.1755], ["Si", 0.6667, 0.6667, 0.1755], ["Si", 0.8333, 0.0, 0.1755], ["Si", 0.6667, 0.1667, 0.1755], ["Si", 0.8333, 0.5, 0.1755], ["Si", 0.0, 0.8333, 0.1755], ["Si", 0.0, 0.3333, 0.1755], ["C", 1.0, 0.5, 0.19], ["C", 0.1667, 0.8333, 0.19], ["C", 0.0, 0.0, 0.19], ["C", 0.1667, 0.3333, 0.19], ["C", 0.3333, 0.6667, 0.19], ["C", 0.3333, 0.1667, 0.19], ["C", 0.5, 0.5, 0.19], ["C", 0.6667, 0.8333, 0.19], ["C", 0.5, 1.0, 0.19], ["C", 0.6667, 0.3333, 0.19], ["C", 0.8333, 0.6667, 0.19], ["C", 0.8333, 0.1667, 0.19], ["Si", 1.0, 0.5, 0.234], ["Si", 0.1667, 0.8333, 0.234], ["Si", 0.0, 0.0, 0.234], ["Si", 0.1667, 0.3333, 0.234], ["Si", 0.3333, 0.6667, 0.234], ["Si", 0.3333, 0.1667, 0.234], ["Si", 0.5, 0.5, 0.234], ["Si", 0.6667, 0.8333, 0.234], ["Si", 0.5, 1.0, 0.234], ["Si", 0.6667, 0.3333, 0.234], ["Si", 0.8333, 0.6667, 0.234], ["Si", 0.8333, 0.1667, 0.234], ["C", 0.1667, 0.6667, 0.2487], ["C", 0.3333, 0.0, 0.2487], ["C", 0.1667, 0.1667, 0.2487], ["C", 0.3333, 0.5, 0.2487], ["C", 0.5, 0.8333, 0.2487], ["C", 0.5, 0.3333, 0.2487], ["C", 0.6667, 0.6667, 0.2487], ["C", 0.8333, 0.0, 0.2487], ["C", 0.6667, 0.1667, 0.2487], ["C", 0.8333, 0.5, 0.2487], ["C", 0.0, 0.8333, 0.2487], ["C", 0.0, 0.3333, 0.2487], ["H", 0.1667, 0.6667, 0.2736], ["H", 0.3333, 0.0, 0.2736], ["H", 0.1667, 0.1667, 0.2736], ["H", 0.3333, 0.5, 0.2736], ["H", 0.5, 0.8333, 0.2736], ["H", 0.5, 0.3333, 0.2736], ["H", 0.6667, 0.6667, 0.2736], ["H", 0.8333, 0.0, 0.2736], ["H", 0.6667, 0.1667, 0.2736], ["H", 0.8333, 0.5, 0.2736], ["H", 0.0, 0.8333, 0.2736], ["H", 0.0, 0.3333, 0.2736], ["Hf", 0.3406, 0.5307, 0.9306], ["O", 0.0263, 0.5228, 0.863], ["O", 0.6422, 0.355, 0.6755], ["O", 0.5135, 0.6979, 0.7247], ["Hf", 0.8797, 0.2955, 0.857], ["O", 0.4981, 0.4945, 0.6729], ["O", 0.2769, 0.508, 0.7472], ["O", 0.1216, 0.0088, 0.8179], ["Hf", 0.685, 0.6238, 0.925], ["Hf", 0.3369, 0.9198, 0.7091], ["Hf", 0.247, 0.706, 0.8637], ["O", 0.4873, 0.1316, 0.9054], ["O", 0.9568, 0.5925, 0.7428], ["Be", 0.1287, 0.695, 0.7601], ["Hf", 0.5396, 0.0897, 0.8142], ["O", 0.8552, 0.5701, 0.8034], ["O", 0.5282, 0.0652, 0.7353], ["O", 0.6027, 0.4185, 0.9048], ["Hf", 0.7302, 0.1331, 0.7191], ["O", 0.1888, 0.5406, 0.9054], ["O", 0.7604, 0.9675, 0.7288], ["O", 0.8134, 0.1552, 0.9617], ["O", 0.104, 0.5605, 0.7842], ["O", 0.219, 0.0525, 0.9019], ["Hf", 0.623, 0.4522, 0.8156], ["O", 0.8264, 0.3469, 0.9034], ["O", 0.6721, 0.1392, 0.8537], ["O", 0.5006, 0.6263, 0.8995], ["O", 0.3177, 0.3407, 0.9113], ["O", 0.4949, 0.0128, 0.9598], ["O", 0.8167, 0.6584, 0.9613], ["O", 0.3767, 0.0843, 0.7873], ["Hf", 0.8223, 0.9819, 0.9339], ["O", 0.0549, 0.1359, 0.7447], ["O", 0.3369, 0.6661, 0.9623], ["O", 0.6854, 0.0281, 0.7983], ["O", 0.8187, 0.1761, 0.6774], ["O", 0.6058, 0.783, 0.8473], ["O", 0.9184, 0.8571, 0.7298], ["Hf", 0.6399, 0.818, 0.8018], ["Hf", 0.1721, 0.1459, 0.707], ["Hf", 0.8724, 0.4139, 0.7735], ["Hf", 0.0387, 0.034, 0.8635], ["O", 0.4041, 0.8385, 0.8975], ["O", 0.6556, 0.2932, 0.7895], ["O", 0.7054, 0.0446, 0.9082], ["Hf", 0.6625, 0.1898, 0.9333], ["O", 0.3172, 0.1458, 0.9617], ["O", 0.721, 0.3347, 0.7325], ["O", 0.324, 0.6403, 0.6757], ["Hf", 0.0145, 0.5571, 0.9174], ["O", 0.0895, 0.809, 0.7761], ["O", 0.5068, 0.4778, 0.849], ["Hf", 0.9413, 0.1535, 0.7917], ["O", 0.4525, 0.3591, 0.7839], ["O", 0.184, 0.8457, 0.6762], ["O", 0.4273, 0.9043, 0.8393], ["Hf", 0.8737, 0.7263, 0.7673], ["O", 0.9999, 0.5088, 0.9614], ["Be", 0.3909, 0.6974, 0.7478], ["Hf", 0.3543, 0.51, 0.705], ["O", 0.4971, 0.9942, 0.6764], ["O", 0.0249, 0.0231, 0.6757], ["O", 0.8584, 0.6038, 0.898], ["O", 0.2364, 0.2202, 0.856], ["O", 0.859, 0.9302, 0.7827], ["O", 0.441, 0.7151, 0.7837], ["Hf", 0.4839, 0.2284, 0.7506], ["O", 0.1411, 0.7737, 0.8344], ["O", 0.2855, 0.0613, 0.728], ["O", 0.3468, 0.1883, 0.6722], ["O", 0.2812, 0.7604, 0.7399], ["O", 0.6691, 0.8362, 0.6712], ["Hf", 0.2913, 0.2046, 0.8122], ["O", 0.9678, 0.506, 0.6765], ["O", 0.7518, 0.4295, 0.852], ["O", 0.6749, 0.8327, 0.9629], ["Be", 0.482, 0.6048, 0.8608], ["O", 0.4075, 0.335, 0.7197], ["Hf", 0.2552, 0.5177, 0.7949], ["O", 0.6713, 0.3327, 0.963], ["Be", 0.7425, 0.4389, 0.8888], ["O", 0.9181, 0.8251, 0.8533], ["O", 0.8788, 0.2381, 0.7554], ["O", 0.9983, 0.0175, 0.9629], ["Be", 0.4799, 0.3387, 0.6853], ["O", 0.1615, 0.297, 0.7993], ["Hf", 0.5828, 0.9315, 0.872], ["Hf", 0.1734, 0.1697, 0.9352], ["O", 0.7848, 0.821, 0.9073], ["O", 0.3222, 0.5867, 0.8416], ["Hf", 0.8197, 0.5149, 0.7038], ["O", 0.1808, 0.841, 0.9612], ["O", 0.9118, 0.3203, 0.8119], ["O", 0.5083, 0.5236, 0.9598], ["O", 0.6818, 0.6542, 0.7952], ["Be", 0.9089, 0.9862, 0.7438], ["Hf", 0.4208, 0.2674, 0.8827], ["Hf", 0.7169, 0.768, 0.7083], ["O", 0.1437, 0.7623, 0.9], ["Be", 0.1413, 0.8784, 0.8079], ["O", 0.8133, 0.671, 0.6753], ["Hf", 0.3074, 0.9379, 0.9244], ["Hf", 0.9316, 0.6501, 0.85], ["O", 0.7191, 0.5967, 0.7331], ["O", 0.9332, 0.1305, 0.8436], ["O", 0.0024, 0.1128, 0.9054], ["O", 0.1883, 0.3294, 0.6787], ["O", 0.183, 0.3411, 0.9615], ["O", 0.4715, 0.2234, 0.8382]]}, "structure_after_r2scan": {"lattice_angstrom": [[9.228, 5.328, 0.0], [-9.228, 5.328, 0.0], [0.0, 0.0, 43.034]], "sites_fractional": [["Si", 0.9963, 0.5011, 0.6387], ["Si", 0.1688, 0.8342, 0.6383], ["Si", 0.003, 0.0028, 0.6376], ["Si", 0.1689, 0.3307, 0.6389], ["Si", 0.3312, 0.6626, 0.6379], ["Si", 0.334, 0.1671, 0.6342], ["Si", 0.5005, 0.5015, 0.6344], ["Si", 0.6664, 0.8345, 0.6347], ["Si", 0.499, 0.9978, 0.6378], ["Si", 0.662, 0.3352, 0.6367], ["Si", 0.8304, 0.6681, 0.6366], ["Si", 0.8308, 0.1676, 0.6392], ["C", 0.1652, 0.6657, 0.6237], ["C", 0.3336, 0.9992, 0.6222], ["C", 0.1665, 0.1672, 0.6218], ["C", 0.3313, 0.4978, 0.6223], ["C", 0.497, 0.8315, 0.6224], ["C", 0.4995, 0.3347, 0.6205], ["C", 0.6664, 0.6675, 0.621], ["C", 0.8355, 0.0038, 0.623], ["C", 0.6652, 0.1678, 0.6237], ["C", 0.831, 0.5006, 0.6226], ["C", 0.0004, 0.8338, 0.6237], ["C", 0.001, 0.334, 0.6252], ["Si", 0.1663, 0.6664, 0.5791], ["Si", 0.3334, 0.9993, 0.5784], ["Si", 0.1662, 0.167, 0.5782], ["Si", 0.3323, 0.4992, 0.5784], ["Si", 0.4987, 0.8328, 0.5785], ["Si", 0.5002, 0.3336, 0.5774], ["Si", 0.6667, 0.6665, 0.5777], ["Si", 0.8343, 0.0014, 0.5788], ["Si", 0.6663, 0.1668, 0.579], ["Si", 0.8329, 0.5, 0.5786], ["Si", 0.0002, 0.8333, 0.579], ["Si", 0.0005, 0.3334, 0.5796], ["C", 0.1667, 0.5, 0.5638], ["C", 0.3333, 0.8333, 0.5638], ["C", 0.1667, 1.0, 0.5638], ["C", 0.3333, 0.3333, 0.5638], ["C", 0.5, 0.6667, 0.5638], ["C", 0.5, 0.1667, 0.5638], ["C", 0.6667, 0.5, 0.5638], ["C", 0.8333, 0.8333, 0.5638], ["C", 0.6667, 1.0, 0.5638], ["C", 0.8333, 0.3333, 0.5638], ["C", 0.0, 0.6667, 0.5638], ["C", 0.0, 0.1667, 0.5638], ["Si", 0.1667, 0.5, 0.5198], ["Si", 0.3333, 0.8333, 0.5198], ["Si", 0.1667, 1.0, 0.5198], ["Si", 0.3333, 0.3333, 0.5198], ["Si", 0.5, 0.6667, 0.5198], ["Si", 0.5, 0.1667, 0.5198], ["Si", 0.6667, 0.5, 0.5198], ["Si", 0.8333, 0.8333, 0.5198], ["Si", 0.6667, 1.0, 0.5198], ["Si", 0.8333, 0.3333, 0.5198], ["Si", 0.0, 0.6667, 0.5198], ["Si", 0.0, 0.1667, 0.5198], ["C", 0.1667, 0.6667, 0.5051], ["C", 0.3333, 0.0, 0.5051], ["C", 0.1667, 0.1667, 0.5051], ["C", 0.3333, 0.5, 0.5051], ["C", 0.5, 0.8333, 0.5051], ["C", 0.5, 0.3333, 0.5051], ["C", 0.6667, 0.6667, 0.5051], ["C", 0.8333, 0.0, 0.5051], ["C", 0.6667, 0.1667, 0.5051], ["C", 0.8333, 0.5, 0.5051], ["C", 0.0, 0.8333, 0.5051], ["C", 0.0, 0.3333, 0.5051], ["Si", 0.1667, 0.6667, 0.4613], ["Si", 0.3333, 0.0, 0.4613], ["Si", 0.1667, 0.1667, 0.4613], ["Si", 0.3333, 0.5, 0.4613], ["Si", 0.5, 0.8333, 0.4613], ["Si", 0.5, 0.3333, 0.4613], ["Si", 0.6667, 0.6667, 0.4613], ["Si", 0.8333, 0.0, 0.4613], ["Si", 0.6667, 0.1667, 0.4613], ["Si", 0.8333, 0.5, 0.4613], ["Si", 0.0, 0.8333, 0.4613], ["Si", 0.0, 0.3333, 0.4613], ["C", 1.0, 0.5, 0.4468], ["C", 0.1667, 0.8333, 0.4468], ["C", 0.0, 0.0, 0.4468], ["C", 0.1667, 0.3333, 0.4468], ["C", 0.3333, 0.6667, 0.4468], ["C", 0.3333, 0.1667, 0.4468], ["C", 0.5, 0.5, 0.4468], ["C", 0.6667, 0.8333, 0.4468], ["C", 0.5, 1.0, 0.4468], ["C", 0.6667, 0.3333, 0.4468], ["C", 0.8333, 0.6667, 0.4468], ["C", 0.8333, 0.1667, 0.4468], ["Si", 1.0, 0.5, 0.4028], ["Si", 0.1667, 0.8333, 0.4028], ["Si", 0.0, 0.0, 0.4028], ["Si", 0.1667, 0.3333, 0.4028], ["Si", 0.3333, 0.6667, 0.4028], ["Si", 0.3333, 0.1667, 0.4028], ["Si", 0.5, 0.5, 0.4028], ["Si", 0.6667, 0.8333, 0.4028], ["Si", 0.5, 1.0, 0.4028], ["Si", 0.6667, 0.3333, 0.4028], ["Si", 0.8333, 0.6667, 0.4028], ["Si", 0.8333, 0.1667, 0.4028], ["C", 0.1667, 0.6667, 0.3881], ["C", 0.3333, 0.0, 0.3881], ["C", 0.1667, 0.1667, 0.3881], ["C", 0.3333, 0.5, 0.3881], ["C", 0.5, 0.8333, 0.3881], ["C", 0.5, 0.3333, 0.3881], ["C", 0.6667, 0.6667, 0.3881], ["C", 0.8333, 0.0, 0.3881], ["C", 0.6667, 0.1667, 0.3881], ["C", 0.8333, 0.5, 0.3881], ["C", 0.0, 0.8333, 0.3881], ["C", 0.0, 0.3333, 0.3881], ["H", 0.1667, 0.6667, 0.3632], ["H", 0.3333, 0.0, 0.3632], ["H", 0.1667, 0.1667, 0.3632], ["H", 0.3333, 0.5, 0.3632], ["H", 0.5, 0.8333, 0.3632], ["H", 0.5, 0.3333, 0.3632], ["H", 0.6667, 0.6667, 0.3632], ["H", 0.8333, 0.0, 0.3632], ["H", 0.6667, 0.1667, 0.3632], ["H", 0.8333, 0.5, 0.3632], ["H", 0.0, 0.8333, 0.3632], ["H", 0.0, 0.3333, 0.3632], ["Si", 0.0005, 0.5007, 0.9994], ["Si", 0.1687, 0.8329, 0.9992], ["Si", 0.9994, 0.0002, 0.0016], ["Si", 0.1698, 0.3346, 1.0], ["Si", 0.3339, 0.6661, 0.9995], ["Si", 0.3331, 0.1622, 1.0], ["Si", 0.5033, 0.5029, 0.9987], ["Si", 0.6662, 0.8308, 0.0007], ["Si", 0.4984, 0.999, 0.999], ["Si", 0.6683, 0.3335, 0.0004], ["Si", 0.8313, 0.6643, 0.9991], ["Si", 0.8305, 0.1641, 0.0001], ["C", 0.1671, 0.6661, 0.0141], ["C", 0.3338, 0.9982, 0.0147], ["C", 0.1679, 0.1669, 0.0147], ["C", 0.3355, 0.5002, 0.0142], ["C", 0.5, 0.8337, 0.0138], ["C", 0.4997, 0.3334, 0.0132], ["C", 0.6671, 0.6655, 0.0149], ["C", 0.8327, 0.9995, 0.0151], ["C", 0.6653, 0.165, 0.0146], ["C", 0.8344, 0.5002, 0.0144], ["C", 0.0002, 0.8322, 0.0133], ["C", 0.0003, 0.3323, 0.0132], ["Si", 0.1667, 0.6666, 0.0581], ["Si", 0.3336, 0.9995, 0.0584], ["Si", 0.1671, 0.1669, 0.0586], ["Si", 0.334, 0.5, 0.0582], ["Si", 0.4997, 0.8335, 0.0581], ["Si", 0.4998, 0.3335, 0.0579], ["Si", 0.6665, 0.666, 0.0584], ["Si", 0.8329, 0.9999, 0.0587], ["Si", 0.666, 0.1659, 0.0584], ["Si", 0.8336, 0.5002, 0.0582], ["Si", 0.9999, 0.8326, 0.058], ["Si", 1.0, 0.3331, 0.058], ["C", 0.1667, 0.5, 0.073], ["C", 0.3333, 0.8333, 0.073], ["C", 0.1667, 1.0, 0.073], ["C", 0.3333, 0.3333, 0.073], ["C", 0.5, 0.6667, 0.073], ["C", 0.5, 0.1667, 0.073], ["C", 0.6667, 0.5, 0.073], ["C", 0.8333, 0.8333, 0.073], ["C", 0.6667, 1.0, 0.073], ["C", 0.8333, 0.3333, 0.073], ["C", 0.0, 0.6667, 0.073], ["C", 0.0, 0.1667, 0.073], ["Si", 0.1667, 0.5, 0.117], ["Si", 0.3333, 0.8333, 0.117], ["Si", 0.1667, 1.0, 0.117], ["Si", 0.3333, 0.3333, 0.117], ["Si", 0.5, 0.6667, 0.117], ["Si", 0.5, 0.1667, 0.117], ["Si", 0.6667, 0.5, 0.117], ["Si", 0.8333, 0.8333, 0.117], ["Si", 0.6667, 1.0, 0.117], ["Si", 0.8333, 0.3333, 0.117], ["Si", 0.0, 0.6667, 0.117], ["Si", 0.0, 0.1667, 0.117], ["C", 0.1667, 0.6667, 0.1317], ["C", 0.3333, 0.0, 0.1317], ["C", 0.1667, 0.1667, 0.1317], ["C", 0.3333, 0.5, 0.1317], ["C", 0.5, 0.8333, 0.1317], ["C", 0.5, 0.3333, 0.1317], ["C", 0.6667, 0.6667, 0.1317], ["C", 0.8333, 0.0, 0.1317], ["C", 0.6667, 0.1667, 0.1317], ["C", 0.8333, 0.5, 0.1317], ["C", 0.0, 0.8333, 0.1317], ["C", 0.0, 0.3333, 0.1317], ["Si", 0.1667, 0.6667, 0.1755], ["Si", 0.3333, 0.0, 0.1755], ["Si", 0.1667, 0.1667, 0.1755], ["Si", 0.3333, 0.5, 0.1755], ["Si", 0.5, 0.8333, 0.1755], ["Si", 0.5, 0.3333, 0.1755], ["Si", 0.6667, 0.6667, 0.1755], ["Si", 0.8333, 0.0, 0.1755], ["Si", 0.6667, 0.1667, 0.1755], ["Si", 0.8333, 0.5, 0.1755], ["Si", 0.0, 0.8333, 0.1755], ["Si", 0.0, 0.3333, 0.1755], ["C", 1.0, 0.5, 0.19], ["C", 0.1667, 0.8333, 0.19], ["C", 0.0, 0.0, 0.19], ["C", 0.1667, 0.3333, 0.19], ["C", 0.3333, 0.6667, 0.19], ["C", 0.3333, 0.1667, 0.19], ["C", 0.5, 0.5, 0.19], ["C", 0.6667, 0.8333, 0.19], ["C", 0.5, 1.0, 0.19], ["C", 0.6667, 0.3333, 0.19], ["C", 0.8333, 0.6667, 0.19], ["C", 0.8333, 0.1667, 0.19], ["Si", 1.0, 0.5, 0.234], ["Si", 0.1667, 0.8333, 0.234], ["Si", 0.0, 0.0, 0.234], ["Si", 0.1667, 0.3333, 0.234], ["Si", 0.3333, 0.6667, 0.234], ["Si", 0.3333, 0.1667, 0.234], ["Si", 0.5, 0.5, 0.234], ["Si", 0.6667, 0.8333, 0.234], ["Si", 0.5, 1.0, 0.234], ["Si", 0.6667, 0.3333, 0.234], ["Si", 0.8333, 0.6667, 0.234], ["Si", 0.8333, 0.1667, 0.234], ["C", 0.1667, 0.6667, 0.2487], ["C", 0.3333, 0.0, 0.2487], ["C", 0.1667, 0.1667, 0.2487], ["C", 0.3333, 0.5, 0.2487], ["C", 0.5, 0.8333, 0.2487], ["C", 0.5, 0.3333, 0.2487], ["C", 0.6667, 0.6667, 0.2487], ["C", 0.8333, 0.0, 0.2487], ["C", 0.6667, 0.1667, 0.2487], ["C", 0.8333, 0.5, 0.2487], ["C", 0.0, 0.8333, 0.2487], ["C", 0.0, 0.3333, 0.2487], ["H", 0.1667, 0.6667, 0.2736], ["H", 0.3333, 0.0, 0.2736], ["H", 0.1667, 0.1667, 0.2736], ["H", 0.3333, 0.5, 0.2736], ["H", 0.5, 0.8333, 0.2736], ["H", 0.5, 0.3333, 0.2736], ["H", 0.6667, 0.6667, 0.2736], ["H", 0.8333, 0.0, 0.2736], ["H", 0.6667, 0.1667, 0.2736], ["H", 0.8333, 0.5, 0.2736], ["H", 0.0, 0.8333, 0.2736], ["H", 0.0, 0.3333, 0.2736], ["Hf", 0.3442, 0.5227, 0.9309], ["O", 0.0296, 0.5106, 0.863], ["O", 0.6426, 0.3504, 0.6753], ["O", 0.5166, 0.6898, 0.7245], ["Hf", 0.882, 0.2824, 0.8569], ["O", 0.5001, 0.4913, 0.6732], ["O", 0.2822, 0.4977, 0.7473], ["O", 0.1271, 0.9949, 0.8182], ["Hf", 0.6883, 0.6132, 0.9246], ["Hf", 0.3396, 0.9064, 0.7089], ["Hf", 0.2507, 0.6927, 0.8639], ["O", 0.487, 0.1194, 0.905], ["O", 0.9613, 0.5799, 0.7425], ["Be", 0.1321, 0.681, 0.7602], ["Hf", 0.5426, 0.076, 0.8138], ["O", 0.8578, 0.5564, 0.8031], ["O", 0.5318, 0.0514, 0.7354], ["O", 0.6061, 0.4063, 0.9045], ["Hf", 0.7341, 0.1228, 0.7191], ["O", 0.1916, 0.5303, 0.9054], ["O", 0.7678, 0.9589, 0.7287], ["O", 0.8127, 0.1488, 0.9615], ["O", 0.108, 0.5469, 0.7841], ["O", 0.2182, 0.0415, 0.9022], ["Hf", 0.626, 0.438, 0.8155], ["O", 0.8287, 0.3364, 0.9033], ["O", 0.6758, 0.1259, 0.853], ["O", 0.5044, 0.6145, 0.8993], ["O", 0.3206, 0.3319, 0.911], ["O", 0.4954, 0.0074, 0.9599], ["O", 0.8182, 0.6549, 0.9612], ["O", 0.3806, 0.0718, 0.7868], ["Hf", 0.8231, 0.9739, 0.934], ["O", 0.0592, 0.1239, 0.7449], ["O", 0.3369, 0.6597, 0.9618], ["O", 0.6892, 0.0144, 0.7979], ["O", 0.82, 0.1702, 0.6773], ["O", 0.6099, 0.7713, 0.8473], ["O", 0.9238, 0.8461, 0.7294], ["Hf", 0.6442, 0.8044, 0.8018], ["Hf", 0.1762, 0.1375, 0.7067], ["Hf", 0.8767, 0.402, 0.7734], ["Hf", 0.043, 0.0223, 0.8642], ["O", 0.4072, 0.8274, 0.8975], ["O", 0.6592, 0.2803, 0.7893], ["O", 0.7062, 0.0362, 0.9081], ["Hf", 0.6626, 0.1819, 0.9336], ["O", 0.3182, 0.1424, 0.9619], ["O", 0.7234, 0.3236, 0.732], ["O", 0.3268, 0.6411, 0.6759], ["Hf", 0.0169, 0.5464, 0.9174], ["O", 0.0934, 0.7949, 0.7765], ["O", 0.5103, 0.4653, 0.8487], ["Hf", 0.9442, 0.1405, 0.7916], ["O", 0.4558, 0.3458, 0.7837], ["O", 0.1868, 0.8426, 0.6762], ["O", 0.4319, 0.8916, 0.8391], ["Hf", 0.8789, 0.7164, 0.7672], ["O", 0.0012, 0.5037, 0.9614], ["Be", 0.3952, 0.6851, 0.7483], ["Hf", 0.3539, 0.5043, 0.7043], ["O", 0.4977, 0.9897, 0.676], ["O", 0.0264, 0.019, 0.6755], ["O", 0.8606, 0.5923, 0.8977], ["O", 0.2386, 0.2076, 0.8558], ["O", 0.8635, 0.9173, 0.7823], ["O", 0.446, 0.7019, 0.784], ["Hf", 0.487, 0.2166, 0.7499], ["O", 0.1448, 0.7606, 0.8347], ["O", 0.291, 0.0516, 0.727], ["O", 0.3479, 0.1857, 0.6719], ["O", 0.285, 0.7476, 0.7403], ["O", 0.6711, 0.8311, 0.6717], ["Hf", 0.2941, 0.1905, 0.8121], ["O", 0.9715, 0.5019, 0.6763], ["O", 0.7549, 0.4164, 0.8519], ["O", 0.6752, 0.8304, 0.9629], ["Be", 0.487, 0.5932, 0.8609], ["O", 0.41, 0.3273, 0.7197], ["Hf", 0.259, 0.5041, 0.7947], ["O", 0.6724, 0.3271, 0.9626], ["Be", 0.7468, 0.4272, 0.8887], ["O", 0.9227, 0.8126, 0.8529], ["O", 0.883, 0.2274, 0.7551], ["O", 0.9988, 0.015, 0.9631], ["Be", 0.4808, 0.3341, 0.6853], ["O", 0.1646, 0.2836, 0.7993], ["Hf", 0.5859, 0.9197, 0.8722], ["Hf", 0.1747, 0.1627, 0.9352], ["O", 0.7874, 0.8124, 0.9075], ["O", 0.3253, 0.5739, 0.8417], ["Hf", 0.8223, 0.5062, 0.7036], ["O", 0.1813, 0.8376, 0.9612], ["O", 0.915, 0.3077, 0.8118], ["O", 0.511, 0.519, 0.9598], ["O", 0.6859, 0.6414, 0.7952], ["Be", 0.9143, 0.9742, 0.7436], ["Hf", 0.4231, 0.2567, 0.8827], ["Hf", 0.7204, 0.7595, 0.708], ["O", 0.1457, 0.7512, 0.9001], ["Be", 0.1458, 0.8643, 0.8082], ["O", 0.8145, 0.6637, 0.6753], ["Hf", 0.3082, 0.9269, 0.9245], ["Hf", 0.9348, 0.6372, 0.8498], ["O", 0.7238, 0.5881, 0.7333], ["O", 0.9358, 0.1163, 0.8434], ["O", 0.0038, 0.1034, 0.905], ["O", 0.1892, 0.3253, 0.6784], ["O", 0.1859, 0.3363, 0.9612], ["O", 0.4738, 0.2099, 0.8381]]}, "definitions": "The barrier for holes is the channel's valence edge less the insulator's, and that for electrons is the insulator's conduction edge less the channel's. By our own rule, the glass's valence edge passes over one filled level for every 20 anions, which in oxides usually puts it 0.2 to 0.7 eV under the highest, and with nitrogen can put it further. Its conduction edge passes over up to as many empty levels that are spread over fewer than ten atoms.", "notes_on_the_results": {"known_limit": "Against 12 measured cases on GaN and SiC, ten of this method's conduction edges were within about 0.8 eV, as often high as low. MgO's was about 3 eV too low, and that of an oxide of Al and Ti 1.5 eV too high. So a change in the barrier for electrons between insulators was no better than predicting none. "}, "run_times": ["r²SCAN and HSE06 on the channel's crystal (8 atoms): 8 s on 16 vCPUs (Intel Xeon).", "melt, quench and vibrations of the glass with PET-MAD, 6 runs (98 atoms): 2,570 to 3,251 s each on 4 vCPUs (AMD EPYC).", "r²SCAN relaxation of the glass in the DFT code, 6 runs (98 atoms): 114 to 414 s each on 16 vCPUs (AMD EPYC, Intel Xeon).", "levels of the glass in the DFT code, once with HSE06 and twice with dielectric-dependent PBE0, 6 runs (98 atoms): 385 to 1,327 s each on 16 vCPUs (AMD EPYC, Intel Xeon).", "melt and quench of the insulator on the channel with PET-MAD, 10 runs (278 atoms): 1,221 to 2,126 s each on 16 vCPUs (AMD EPYC).", "r²SCAN relaxation of the stack in the DFT code, 10 runs (374 atoms): 229 to 441 s each on 16 vCPUs (AMD EPYC, Intel Xeon)."]}